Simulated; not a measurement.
{"formula": "MnPd2Cu2Au", "space_group": "Pmc2_1", "property": "orbital make-up of the electronic states", "method": {"name": "r²SCAN, with Löwdin's projections of the states", "program": "our DFT code", "known_error": "In our tests on 61 crystals, our DFT code and VASP agreed within 0.05 eV on a centre and 1 point on a share nine times in ten, but another choice of orbitals often changes a share by 10 to 60% of itself, and typically moves a centre by 0.1 eV, or by 0.3 for an early metal's d and 0.7 for a metal's p."}, "notes": ["Our DFT code projects the states on free atoms' orbitals, made orthogonal by Löwdin's method, and our own script averages over energy, so counts and shares are approximate.", "A shell's centre is the mean energy of the middle 80% of its filled states, over all its element's atoms, and its marks are the means around their 10% and 90% points. Its count includes its share of the bonds, so a formally empty shell has one too.", "Energies are from the Fermi level, and states are counted down to −12 eV. A shell may have gaps between its marks, so its centre is a mean and needn't be a level. Weight in a distant band can pull a mark far out, and the centre too.", "Densities of states are of both spins, and are converged to about 5%, except beside narrow peaks and in dips. Those at the Fermi level are averaged over about 0.1 eV, so beside a steep edge they take in its tail.", "These states are calculated without spin–orbit coupling, which would split Au 5d.", "The remaining notes are on the crystal's structure and ground state.", "r²SCAN can give a metal moments that are too large, or that the real one lacks, and can choose the wrong order."], "caution": "Some of these results are doubtful; see the notes after them.", "values": {"filled_shells": {"Mn 3d": {"electrons_per_atom": 5.5, "centre_eV": -3.4, "lower_mark_eV": -5.5, "upper_mark_eV": -1.6}, "Pd 4d": {"electrons_per_atom": 9.5, "centre_eV": -2.8, "lower_mark_eV": -5.1, "upper_mark_eV": -1.0}, "Cu 3d": {"electrons_per_atom": 9.8, "centre_eV": -2.35, "lower_mark_eV": -3.9, "upper_mark_eV": -1.2}, "Au 5d": {"electrons_per_atom": 9.7, "centre_eV": -5.04, "lower_mark_eV": -6.1, "upper_mark_eV": -2.3}}, "states_at_the_fermi_level_per_eV_per_atom": 0.28, "mean_states_per_eV_per_atom_in_ranges_from_the_fermi_level": {"−1.5 to 0 eV": 1.14, "−0.3 to 0 eV": 0.35, "0 to 0.3 eV": 0.26, "0 to 1.5 eV": 0.37}, "shares_at_the_fermi_level_percent": {"Pd 4d": 22, "Cu 3d": 13, "Mn 3d": 13, "Au 5d": 3, "the rest": 49}, "states_at_the_fermi_level_per_eV_per_atom_of_its_element": {"Mn 3d": 0.21, "Pd 4d": 0.19, "Cu 3d": 0.11, "Au 5d": 0.051}}, "structure": {"cell": {"a": 3.768, "b": 8.196, "c": 5.527}, "sites": [["Mn", "2a", 0, 0.0056, 0], ["Pd", "2a", 0, 0.3545, -0.0014], ["Pd", "2b", 0.5, 0.1696, 0.7483], ["Cu", "2a", 0, 0.3372, 0.5074], ["Cu", "2b", 0.5, 0.4961, 0.7493], ["Au", "2b", 0.5, 0.1772, 0.2546]], "relaxed_in": "r²SCAN", "starting_structure": "a calculated one from the Alexandria database"}, "ground_state": {"method": "r²SCAN", "program": "our DFT code", "energy_above_hull_meV_per_atom": 51, "magnetic_order": "antiferromagnetic"}, "notes_on_the_results": {"notes": ["Within 1.5 eV of the Fermi level the density of states, per eV and atom and averaged over about 0.1 eV, is highest (2.41) at −1.25 eV. Within 1.5 eV of the Fermi level it is lowest (0.24) at +0.30 eV.", "The rest of the states lies in shells that aren't named, such as most elements' outer s, or in no orbital, as between the atoms. At the Fermi level it is so large that the named shells are a poor description. Most metals' empty p shells aren't projected on, so their neighbours' counts and shares take in part of that weight."]}, "run_times": {"this_property": ["Our DFT code, r²SCAN single point with density of states (24 atoms, 210 k-points, 816-point k-mesh for the density of states, spin-polarised): 27 min on 16 vCPUs (Intel Xeon)."]}}